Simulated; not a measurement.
{"formula": "Y5Ir4Si10", "space_group": "P4/mbm", "property": "vacancy", "of": {"defect": "Ir vacancy", "charge": 0}, "method": {"name": "r²SCAN supercell, relaxed in a fixed cell", "program": "dft", "known_error": "In 25 pure metals the vacancy's energy was 0.3 eV from the measured one on average and up to 1.1 eV off; no alloy or metallic compound was checked, and of magnetic compounds only two oxides, whose O vacancies were 0.3 and 0.9 eV too high."}, "notes": ["The values leave out spin–orbit coupling."], "structure": {"cell": {"a": 12.61, "c": 4.264}, "sites": [["Y", "2a", 0, 0, 0], ["Y", "4h", 0.1144, 0.6144, 0.5], ["Y", "4h", 0.3248, 0.8248, 0.5], ["Ir", "8i", 0.02, 0.2442, 0], ["Si", "4g", 0.4333, 0.9333, 0], ["Si", "8i", 0.1637, 0.7986, 0], ["Si", "8j", 0.0021, 0.1576, 0.5]], "relaxed_in": "r²SCAN", "starting_structure": "a calculated one from the Materials Project"}, "values": {"formation_energy_with_its_atom_put_in_its_element_eV": null, "element_as": null, "change_of_net_moment_muB": null}, "ground_state": {"method": "r²SCAN", "program": "dft", "energy_above_hull_meV_per_atom": 26, "magnetic_order": "none"}, "notes_on_the_results": {"notes": ["Its energy isn't settled. Of the 48 atoms over 5.3 Å away, it moves 4 by more than the 0.5 Å that is allowed. The largest such move is Si's 0.72 Å, so the supercell may be too small for it, or the crystal unstable. The crystal itself has a lower form, into which the defect lets it relax. With the atom put back, the supercell of 76 atoms relaxes to 4 meV per atom under the crystal, or 0.30 eV in all. There Si has moved furthest, by 0.47 Å, and to within 0.1 Å the space group is Pbam. In a metal, so small a gain may come from the sampling of k-points. In a supercell of 76 atoms that repeats every 8.5 Å, the calculation gave 3.23 eV for the vacancy, against fcc Ir (space group Fm-3m). The vacancy is set against the supercell relaxed without it, which lies 0.30 eV under the undistorted crystal. A lone vacancy's energy in this crystal may be very different, so nothing here counts as a value. A learned potential (PET-OMat) gave DFT its first guess."]}, "run_times": {"this_property": ["The learned potential PET-OMat, relaxations of a supercell with a vacancy (75 atoms, 1 defect position): 53 s on 16 vCPUs (AMD EPYC).", "r²SCAN relaxation in a fixed cell, 4 runs (16 k-points): from 2.3 min (75 atoms, 9 steps) to 3.0 min (75 atoms, 8 steps) on 16 vCPUs (Intel Xeon), summing to 10 min.", "r²SCAN single point, 10 runs: from 41 s (38 atoms, 350 k-points) to 8.5 min (75 atoms, 175 k-points) on 16 vCPUs (Intel Xeon), summing to 26 min.", "r²SCAN single point (38 atoms, 32 k-points): 30 s on 4 vCPUs (Intel Xeon).", "Together these used 9.9 vCPU-hours.", "Its runs, timed or not, include those on the perfect crystal, but not any shared ones behind its element's energy."]}}